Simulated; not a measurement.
{"material": "amorphous Al₆₈Hf₂₇La₅ oxide", "nominal_atomic_percent": {"Al": 25.81, "Hf": 10.25, "La": 1.9, "O": 62.05}, "how_its_cells_were_made": "The learned potential PET-MAD-S 1.6 cooled 6 melts of about 101 atoms (starting temperature 3800 to 4400 K) at 83 to 96 K/ps, with its pressure corrected to DFT's, to 45% of their starting temperature, and then to 300 K in a few ps. VASP, in r²SCAN+rVV10 without spin, then relaxed each glass's atoms and volume at 0 K. Springs kept the hot anions from pairing. So fast a quench leaves more disorder than a real glass has, and the composition may really crystallise or unmix.", "cell": "Number 5 of 6. One cell's values scatter about the glass's.", "atoms_in_the_cell": {"Al": 26, "Hf": 10, "La": 2, "O": 62}, "structure": {"method": "A learned potential's quench, last relaxed in r²SCAN+rVV10 by our DFT code.", "cubic_cell_side_angstrom": 10.458, "positions_angstrom": {"Al": [[7.55, 6.05, 3.68], [5.47, 5.98, 1.22], [0.48, 7.22, 1.27], [9.51, 6.23, 6.0], [4.92, 3.67, 9.35], [4.43, 0.4, 3.15], [2.82, 5.4, 2.85], [6.36, 2.23, 4.75], [4.71, 3.29, 2.69], [4.35, 10.3, 6.12], [0.29, 1.9, 1.07], [6.8, 5.79, 8.96], [8.27, 7.11, 0.98], [4.76, 9.06, 0.94], [0.98, 10.06, 6.37], [7.36, 9.06, 9.51], [5.14, 4.85, 5.28], [7.48, 4.15, 7.05], [9.81, 5.47, 8.99], [7.92, 3.12, 2.25], [9.92, 8.5, 8.02], [5.02, 0.6, 9.07], [9.68, 0.48, 9.41], [1.92, 9.93, 2.35], [10.41, 8.07, 3.9], [2.67, 4.67, 7.22]], "Hf": [[0.01, 4.74, 3.19], [1.77, 2.4, 9.07], [2.72, 7.34, 5.81], [6.43, 7.7, 6.06], [9.7, 1.33, 3.84], [10.24, 2.92, 6.72], [7.56, 9.78, 2.99], [7.59, 2.61, 9.54], [2.22, 9.57, 9.57], [7.65, 0.16, 6.79]], "La": [[2.94, 6.42, 9.81], [2.41, 2.1, 4.57]], "O": [[7.93, 8.84, 1.31], [5.35, 5.32, 10.0], [7.24, 7.22, 9.91], [9.78, 2.96, 2.22], [4.3, 4.83, 1.92], [0.98, 8.47, 2.48], [6.41, 3.68, 5.7], [6.79, 6.01, 7.21], [5.02, 0.98, 4.78], [6.2, 3.77, 8.25], [0.42, 4.13, 8.49], [6.98, 6.33, 2.0], [8.28, 7.07, 5.03], [7.88, 1.36, 5.07], [5.51, 2.09, 9.89], [4.45, 8.48, 6.02], [8.1, 1.14, 2.49], [0.8, 0.46, 10.39], [2.69, 0.23, 6.36], [1.1, 9.15, 7.92], [10.36, 3.16, 4.66], [9.41, 9.62, 3.82], [7.77, 0.5, 8.93], [1.95, 6.27, 7.4], [4.04, 5.46, 6.46], [0.23, 6.23, 4.68], [8.24, 4.7, 8.95], [1.51, 2.98, 0.4], [1.34, 7.92, 10.35], [3.13, 9.79, 1.04], [5.55, 9.76, 2.4], [4.47, 7.36, 1.09], [0.22, 1.4, 8.13], [5.5, 0.47, 7.35], [6.35, 2.84, 3.1], [0.32, 1.02, 5.54], [9.41, 9.68, 6.79], [1.9, 3.19, 6.69], [9.72, 6.8, 7.69], [3.25, 0.92, 9.08], [5.98, 6.19, 4.53], [8.29, 2.45, 7.42], [3.64, 8.34, 9.01], [1.48, 5.85, 1.76], [3.07, 6.56, 4.11], [9.28, 1.9, 10.42], [9.24, 9.15, 9.48], [3.87, 1.84, 2.38], [9.73, 6.34, 0.11], [7.08, 8.74, 7.68], [7.28, 3.63, 0.74], [4.22, 3.74, 4.32], [1.08, 8.55, 5.32], [0.84, 0.93, 2.55], [6.91, 9.39, 5.07], [9.07, 4.61, 6.36], [9.5, 6.92, 2.52], [2.96, 10.16, 3.73], [8.36, 4.53, 3.4], [3.28, 3.95, 8.8], [5.71, 9.73, 10.05], [1.86, 4.03, 3.36]]}}, "density": {"method": "The volume that VASP's r²SCAN+rVV10 gave after the learned potential's quench.", "known_error": "It was 4% from the measured density (root mean square) in 45 oxide glasses and dense films.", "g_per_cm3": 5.45}, "thermal_conductivity": {"method": "Calculated by the harmonic theory of Allen and Feldman, in r²SCAN+rVV10 without spin, by our plane-wave PAW DFT code. That relaxed the cell's atoms again at its volume, to 0.003 eV/Å, and found its force constants by perturbation theory, at 500 eV and Γ. They were interpolated to 4×4×4 wavevectors, with the long-ranged forces of the Born charges. A mode's diffusivity sums its couplings to the others by the heat flux, and we gave that sum's delta function a Gaussian's standard deviation of 1.4 meV, which is four spacings of the lower half of the modes. The modes have Bose–Einstein statistics, and the structure is frozen at every temperature. Anharmonicity, the long free paths of sound waves, any electrons' heat and a film's interfaces are left out.", "known_error": "It usually reads low, and it failed its check on films. For about 55 bulk oxide glasses at room temperature, it gave a median 0.8 of the measured value, and 0.65 to 1.1 for eight in ten. About a quarter of those were measured as diffusivities, which we multiplied by our own heat capacities. For 19 oxide and nitride films the median was 0.8 too, but that range was 0.5 to 1.6, and it predicted the changes between one laboratory's films no better than assuming none. In–Zn and In–Ga–Zn oxides read 0.45 to 0.75, and no oxide of Hf or Zr could be checked. Other temperatures are nearly unchecked, and the cold values can be much lower still, as Si₃N₄'s was at 100 K.", "at_300_k_w_per_m_k": 1.05, "along_x_y_and_z_at_300_k_w_per_m_k": [1.07, 0.969, 1.1], "by_temperature_w_per_m_k": {"100 K": 0.415, "150 K": 0.639, "200 K": 0.816, "250 K": 0.949, "300 K": 1.05, "400 K": 1.17, "500 K": 1.25, "600 K": 1.29}}, "dielectric_response": {"method": "Perturbation theory in r²SCAN+rVV10 by our DFT code, on a shifted 2×2×2 mesh, with the ions' part from the harmonic modes at Γ. One soft mode can dominate that part in a cell.", "known_error": "These weren't themselves checked against measurements. In 356 oxide cells both constants were a median 2% above those of a method in VASP, whose static constant erred by about 25% against measured oxides. That one was 1.6 to 1.8 times too high for five of nine films with much La or Zr, and only 0.4 to 0.6 of the four highest measured constants, those of Nb₂O₅, SrTa₂O₆, LaLuO₃ and a bismuth borate.", "electronic_dielectric_constant": 3.38, "static_dielectric_constant": 15.0, "mean_born_charges_e": {"Al": 2.87, "Hf": 4.56, "La": 3.92, "O": -2.07}}, "run_times": ["r²SCAN+rVV10 relaxation, perturbation theory with a field and Allen–Feldman sums in our DFT code (100 atoms): 516 s on 16 vCPUs (AMD EPYC)."]}